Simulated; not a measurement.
{"formula": "LiRaPO4", "space_group": "P31c", "property": "relaxed structure and formation energy", "method": {"name": "r²SCAN", "program": "dft", "known_error": "On oxides and halides in our tests, it missed measured formation enthalpies by 0.07 eV per atom and volumes by 1% on average."}, "notes": ["A learned potential took the relaxation's first steps, and DFT finished it. No distortion of lower symmetry was looked for, except any that an order of spins or orbitals brings, so the crystal may be unstable against one.", "The values with spin–orbit coupling rest on a further run, with no atom moved. All the others leave it out.", "The hull is built from a list of measured and predicted phases of these elements, in the same method. Most of those were relaxed by a learned potential and then loosely by DFT, which in a few left the potential's cell as it was.", "A label such as O1 counts that element's sites, in the structure's order.", "The formation energy is relative to bcc Li, bcc Ra, black P (measured enthalpies usually start from red P or else from white P, which lies higher) and O₂ molecules.", "Nearly all the compounds of Ra from which the hull is built are copies of like elements' compounds, so a missing competing phase is likelier than usual.", "Radium has no stable isotope, so this crystal is radioactive.", "The gap in r²SCAN is typically 20 to 30% too narrow, by our tests."], "values": {"formation_energy_eV_per_atom": -2.892, "energy_above_hull_meV_per_atom": 0, "cohesive_energy_eV_per_atom": 5.43, "band_gap_eV": 4.96, "gap_is_direct": true, "least_direct_gap_eV": 4.96, "density_g_per_cm3": 5.28, "volume_Å3_per_atom": 14.74, "magnetic_order": "none", "formation_energy_with_spin_orbit_eV_per_atom": -2.89, "band_gap_with_spin_orbit_eV": 4.92, "least_direct_gap_with_spin_orbit_eV": 4.92, "dimensions_of_bonding": 3, "is_polar": true, "nearest_neighbours_Å": {"P–O": 1.54, "Li–O": 1.92, "Ra–O": 2.85}, "neighbours": {"Li": "4 O (3 at 1.92 and 1 at 1.93 Å) [LiO₄ tetrahedron, angles 104 to 115°]", "Ra": "9 O (3 at 2.85, 3 at 2.96 and 3 at 3.01 Å)", "P": "4 O (3 at 1.54 and 1 at 1.55 Å)", "O1": "1 P at 1.55 Å, 1 Li at 1.93 Å and 3 Ra at 3.01 Å", "O2": "1 P at 1.54 Å, 1 Li at 1.92 Å and 2 Ra at 2.85 and 2.96 Å"}, "shortest_distances_of_other_pairs_Å": {"Li–Ra": 3.44}, "lowest_mixture_of_other_formulas": [{"formula": "Ra3(PO4)2", "space_group": "R-3m", "share_of_atoms": 0.619, "formation_energy_eV_per_atom": -3.074, "structure_is_by_analogy": true}, {"formula": "Li3PO4", "space_group": "Pmn2_1", "share_of_atoms": 0.381, "formation_energy_eV_per_atom": -2.588, "structure_is_from": "the Materials Project"}], "energy_above_that_mixture_meV_per_atom": -3}, "structure": {"cell": {"a": 5.191, "c": 8.842}, "sites": [["Li", "2b", "1/3", "2/3", 0], ["Ra", "2a", 0, 0, 0.1899], ["P", "2b", "1/3", "2/3", 0.3938], ["O", "2b", "1/3", "2/3", 0.2183], ["O", "6c", 0.05, 0.3857, 0.4483]], "relaxed_in": "r²SCAN", "before_relaxation": {"source": "a guess, made by putting other elements into another crystal's structure, with its cell estimated from like compounds, by learned potentials and a fit to DFT's volumes", "space_group": "Cc", "cell": {"a": 5.286, "b": 8.918, "c": 8.828, "beta": 90.29}, "sites": [["Li", "4a", 0, 0.1666, 0], ["Ra", "4a", 0.0046, 0.4951, 0.3098], ["P", "4a", 0.4987, 0.3343, 0.1053], ["O", "4a", 0.0186, 0.1636, 0.7807], ["O", "4a", 0.2683, 0.1718, 0.5395], ["O", "4a", 0.3449, 0.1945, 0.0582], ["O", "4a", 0.3591, 0.4776, 0.0535]]}}, "notes_on_the_results": {"notes": ["The crystal's relaxation began in space group Cc with 14 atoms in the primitive cell, and ended within 0.03 Å of the higher symmetry of space group P31c.", "Through its 4 O, Li shares edges with 3 Ra, and corners with 3 Ra and 4 P. Through its 9 O, Ra shares faces with 2 Ra, edges with 3 Li and 3 P, and corners with 3 Li, 6 Ra and 3 P. Through its 4 O, P shares edges with 3 Ra, and corners with 4 Li and 3 Ra.", "Another structure of this formula, one built by analogy with a form of LiBaPO₄, in space group Cc, is level with the crystal, and has nearly the same volume.", "No moments survive from a start with parallel spins.", "The band gap is direct, at Γ."]}, "run_times": {"relaxation_and_ground_state": ["The learned potential PET-MAD, first guess at the structure, which DFT may not use (14 atoms): 11 s on 4 vCPUs (AMD EPYC).", "r²SCAN single point, 2 runs (14 atoms): 9 s (32 k-points) and 60 s (48 k-points, spin-polarised) on 4 vCPUs.", "r²SCAN relaxation, 2 runs (14 atoms): 24 s (180 k-points, 2 steps) and 60 s (48 k-points, 14 steps) on 16 vCPUs (Intel Xeon).", "r²SCAN single point with band energies (14 atoms, 48 k-points, bands at 78 k-points): 7 s on 16 vCPUs (AMD EPYC).", "r²SCAN single point with band energies (14 atoms, 48 k-points, bands at 5 k-points): 15 s on 4 vCPUs (AMD EPYC).", "r²SCAN+SOC single point with band energies (14 atoms, 32 k-points, bands at 10 k-points): 35 s on 16 vCPUs (Intel Xeon).", "Together these used 40 vCPU-minutes."]}}